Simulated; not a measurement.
{"fragment": "BN", "formula": "BN", "face": "TaSi₂(10-12)", "about": "Part of a survey of atoms and small clusters of C, B, Si and P, some with N or O, which a precursor or co-reactant might leave in the thermal atomic layer deposition of TaSi2 on itself. The slab was cut from the crystal at rev-vdW-DF2's lattice (a = 4.800, c = 6.586 Å), and is 7.6 Å thick, with its lowest 52% of atoms held and Si outermost. In rev-vdW-DF2 it had the lowest surface energy of 24 endings of 6 low-index faces that aren't polar, each in its smallest cell, at chemical potentials midway between those of the film's equilibria with its two neighbouring solids. In rev-vdW-DF2's tests of this slab with Cl, CO and an adatom, a finer k-mesh than the energies' moved an energy of adsorption by up to 0.009 eV (0.6%), a wider cell (where the site was the same) by 0.01 eV (0.7%), and more held layers by 0.06 eV (3.8%), where the percentages are of those energies' mean size.", "method": "Plane-wave PAW DFT. rev-vdW-DF2 made the structures and vibrations, from starts that learned potentials proposed, and r²SCAN+rVV10, optB88-vdW and RPBE are single points on those structures. optB88-vdW is close kin to rev-vdW-DF2, so their agreement shows little, and RPBE has no dispersion, so it binds large fragments too weakly. A star marks what is adsorbed. Each fragment is alone in its cell on a clean face, where a film that grows is crowded and rough. Energies are electronic, with no zero-point energy unless they say so. The slab is Ta27Si60, with its lowest 45 atoms held, in a cell of 1.53 nm² by 22.5 Å, with a dipole correction. Its k-mesh is 2×2 shifted for structures and 3×3 shifted for energies, which are extrapolated from a Gaussian smearing of 0.2 eV. Each energy had a search for lower electronic states. rev-vdW-DF2's also tested for a magnet, and the other methods have spin only where it found one. Free molecules and solids were relaxed in rev-vdW-DF2 too, in cells and meshes of their own, and each method has one cutoff for them and the slab. Atoms count as bonded within 1.22 times the sum of their covalent radii plus 0.1 Å, and hollows of different stacking aren't told apart. Wavenumbers are with the slab held still, so by the reduced mass the stretch of a bond to one of its atoms is too low, by up to about half where that atom is much the lighter.", "search": "The learned potential PET-MAD relaxed 40 starts, which were made by docking it at random sites. It then tried 16 changes to the lowest. Another learned potential relaxed 48 more starts. DFT relaxed 4 of the proposed structures. Its state came from none of those searches' starts, but from a second search or a saddle's descent.", "known_errors": ["Against 9 binding energies of H, O and small molecules on Ru, Rh and Ir, derived from measurements, the mean absolute error was 0.33 eV (29% of the mean size) in rev-vdW-DF2, 0.49 (43%) in r²SCAN+rVV10, 0.33 (29%) in optB88-vdW and 0.29 (25%) in RPBE. In rev-vdW-DF2, all of them were too strong. RPBE's error is mostly that of NH₃ and two alkanes, which it binds too weakly or not at all. In rev-vdW-DF2, 7 differences between them of over 0.2 eV (0.61 on average) were 25% off, and 100% had the right sign. So rev-vdW-DF2 missed our pass mark (0.2 eV and 25%, with differences under 50% off and 85% right in sign). Trends between faces are barely tested. No measured case had a halogen, a precursor or a large ligand, or was on Mo or a compound.", "No measured case had B, Si, P, a bare cluster or a C–C scission, and the error in an energy of formation grows with each atom.", "A random 75 early fragments were searched again, about three times as hard and from another seed. In rev-vdW-DF2 that found a state over 0.1 eV lower (3% of a mean formation energy) in 6 of them, by at most 0.8 eV. The larger ones among them had had about 50 to 65 starts on PET-MAD, where later ones have 112."], "formation_energy_eV": {"reaction": "BH3(g) + NH3(g) → BN* + 3 H2(g)", "rev-vdW-DF2": -1.38, "r²SCAN+rVV10": -1.27, "optB88-vdW": -1.33, "RPBE": -0.72, "range": "0.66 eV, 56% of their mean size (0.11 eV without RPBE)", "signs": "agree"}, "in_rev-vdW-DF2": {"bonded": "B to 2 Si and 2 Ta; N to 1 Si and 2 Ta", "bonds_to_the_slab_Å": {"B1–Si(s)": [2.14, 2.18], "B1–Ta(s)": [2.39, 2.46], "N2–Si(s)": [1.81], "N2–Ta(s)": [2.23, 2.29]}, "own_bonds_Å": {"B1–N2": 1.42}, "bader_charge_e": -1.85, "bader_charges_e": {"B1": 0.2, "N2": -2.05}, "work_function_eV": {"clean": 4.94, "with_it": 4.86}, "d_band_centre_of_the_bonded_atoms_when_clean_eV": 0.59, "largest_move_of_a_slab_atom_Å": 0.65, "wavenumbers_cm-1": "314 355 408 460 477 1120", "poses_and_their_eV_above_it_on_the_structures_mesh": [["B to 2 Si and 2 Ta; N to 1 Si and 2 Ta", 0.0], ["B to 1 Si and 2 Ta; N to 1 Si and 1 Ta", 0.05], ["B to 1 Si and 2 Ta; N to 1 Si and 1 Ta", 0.1]], "structure_Å": "B1 0.00 0.00 0.03; N2 -0.52 -1.32 0.05; Ta(s) -1.77 -0.39 -1.63; Ta(s) 1.26 -1.57 -1.26; Si(s) -0.84 1.92 -0.56; Si(s) 1.91 0.90 -0.32; Si(s) -1.73 -2.67 -0.11"}, "run_times": ["a search for a fragment's poses with the learned potential PET-MAD (89 atoms): 166 s on 16 vCPUs (Intel Xeon).", "relaxations with a learned potential, and not DFT (89 atoms): 5 s on one shared H100.", "rev-vdW-DF2 relaxation of a slab, 5 runs (87 to 89 atoms): 36 to 300 s each on 16 vCPUs (AMD EPYC, Intel Xeon).", "rev-vdW-DF2 single point on a slab, with a search for lower electronic states, 4 runs (87 to 89 atoms): 24 to 554 s each on 16 vCPUs (AMD EPYC, Intel Xeon).", "r²SCAN+rVV10 single point on a slab, with a search for lower electronic states, 2 runs (87 to 89 atoms): 109 to 159 s each on 16 vCPUs (AMD EPYC).", "optB88-vdW single point on a slab, with a search for lower electronic states, 2 runs (87 to 89 atoms): 45 to 70 s each on 16 vCPUs (AMD EPYC).", "RPBE single point on a slab, with a search for lower electronic states, 2 runs (87 to 89 atoms): 39 to 158 s each on 16 vCPUs (AMD EPYC, Intel Xeon).", "rev-vdW-DF2 force constants of an adsorbate by finite differences in the DFT code (89 atoms): 438 s on 16 vCPUs (AMD EPYC)."]}